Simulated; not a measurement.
{"formula": "ZrTiGe", "space_group": "P-62m", "property": "orbital make-up of the electronic states", "method": {"name": "r²SCAN, with Löwdin's projections of the states", "program": "our DFT code", "known_error": "In our tests on 61 crystals, our DFT code and VASP agreed within 0.05 eV on a centre and 1 point on a share nine times in ten, but another choice of orbitals often changes a share by 10 to 60% of itself, and typically moves a centre by 0.1 eV, or by 0.3 for an early metal's d and 0.7 for a metal's p."}, "notes": ["Our DFT code projects the states on free atoms' orbitals, made orthogonal by Löwdin's method, and our own script averages over energy, so counts and shares are approximate.", "A shell's centre is the mean energy of the middle 80% of its filled states, over all its element's atoms, and its marks are the means around their 10% and 90% points. Its count includes its share of the bonds, so a formally empty shell has one too.", "Energies are from the Fermi level, and states are counted down to −17 eV. A shell may have gaps between its marks, so its centre is a mean and needn't be a level. Weight in a distant band can pull a mark far out, and the centre too.", "Densities of states are of both spins, and are converged to about 5%, except beside narrow peaks and in dips. Those at the Fermi level are averaged over about 0.1 eV, so beside a steep edge they take in its tail.", "The rest of the states lies in shells that aren't named, such as most elements' outer s, or in no orbital, as between the atoms. Most metals' empty p shells aren't projected on, so their neighbours' counts and shares take in part of that weight."], "values": {"filled_shells": {"Zr 4d": {"electrons_per_atom": 3.2, "centre_eV": -1.56, "lower_mark_eV": -5.1, "upper_mark_eV": -0.3}, "Ti 3d": {"electrons_per_atom": 2.9, "centre_eV": -1.26, "lower_mark_eV": -4.0, "upper_mark_eV": -0.2}, "Ge 4s": {"electrons_per_atom": 1.3, "centre_eV": -8.88, "lower_mark_eV": -9.6, "upper_mark_eV": -7.1}, "Ge 4p": {"electrons_per_atom": 3.2, "centre_eV": -2.75, "lower_mark_eV": -4.3, "upper_mark_eV": -1.4}}, "states_at_the_fermi_level_per_eV_per_atom": 0.55, "mean_states_per_eV_per_atom_in_ranges_from_the_fermi_level": {"−1.5 to 0 eV": 0.94, "−0.3 to 0 eV": 0.82, "0 to 0.3 eV": 0.39, "0 to 1.5 eV": 0.74}, "shares_at_the_fermi_level_percent": {"Ti 3d": 52, "Zr 4d": 38, "Ge 4p": 5, "the rest": 5}, "states_at_the_fermi_level_per_eV_per_atom_of_its_element": {"Zr 4d": 0.62, "Ti 3d": 0.85, "Ge 4s": 0.008, "Ge 4p": 0.085}}, "structure": {"cell": {"a": 7.097, "c": 3.738}, "sites": [["Zr", "3f", 0.4058, 0, 0], ["Ti", "3g", 0.7514, 0, 0.5], ["Ge", "1a", 0, 0, 0], ["Ge", "2d", "1/3", "2/3", 0.5]], "relaxed_in": "r²SCAN", "starting_structure": "a calculated one from the Open Quantum Materials Database"}, "ground_state": {"method": "r²SCAN", "program": "our DFT code", "energy_above_hull_meV_per_atom": 8, "magnetic_order": "none"}, "notes_on_the_results": {"notes": ["Within 1.5 eV of the Fermi level the density of states, per eV and atom and averaged over about 0.1 eV, is highest (1.92) at +0.95 eV. It stays above half of that from +0.78 to +1.18 eV. Within 1.5 eV of the Fermi level it is lowest (0.16) at −1.25 eV.", "The remaining notes are on the crystal's structure and ground state.", "The crystal lies 8 meV per atom above another structure of this formula, one from our own calculations in space group P4/nmm."]}, "run_times": {"this_property": ["Our DFT code, r²SCAN single point with density of states (9 atoms, 360 k-points, 2,178-point k-mesh for the density of states): 24 s on 16 vCPUs (AMD EPYC)."]}}